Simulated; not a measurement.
{"formula": "Ti5Ta5Mo2", "space_group": "C2/m", "property": "Bader charges", "method": {"name": "r²SCAN, with Bader's analysis of the density", "program": "our DFT code", "known_error": "In our tests on over 100 crystals, our DFT code's and VASP's mean charges of an element differed by 0.01 e in the median, and by about 0.3 e at most, in perchlorates, where our DFT code's match a calculation with all the electrons."}, "notes": ["Sites are numbered by element in the order of the structure's list, and are given only where an element's atoms differ by 0.05 e or more.", "A Bader charge is not an oxidation state: in a salt it's usually smaller, and in an alloy it also counts how the atoms share the space.", "Our own script averages the atoms' charges, and gives any maximum of the density on a bond between two like atoms of a non-metal or metalloid to those atoms.", "Electrons between the atoms, as in an electride, count as an atom's unless the density has a maximum there.", "The values leave out spin–orbit coupling."], "values": {"mean_charges_e": {"Ti": 0.99, "Ta": -0.42, "Mo": -1.43}, "charges_of_unlike_sites_e": {"Ti1": 1.1, "Ti2": 0.97, "Ti3": 0.95, "Ta1": -0.33, "Ta2": -0.51, "Ta3": -0.37}, "mean_basin_volumes_Å3": {"Ti": 11.8, "Ta": 20.1, "Mo": 23.2}}, "structure": {"cell": {"a": 13.729, "b": 4.58, "c": 7.942, "beta": 124.59}, "sites": [["Ti", "2a", 0, 0, 0], ["Ti", "4i", 0.1707, 0, 0.848], ["Ti", "4i", 0.2541, 0, 0.2699], ["Ta", "2d", 0, 0.5, 0.5], ["Ta", "4i", 0.0905, 0, 0.4306], ["Ta", "4i", 0.3448, 0, 0.6917], ["Mo", "4i", 0.4132, 0, 0.0833]], "relaxed_in": "r²SCAN", "starting_structure": "a calculated one from the Alexandria database"}, "ground_state": {"method": "r²SCAN", "program": "our DFT code", "energy_above_hull_meV_per_atom": 68, "magnetic_order": "none"}, "run_times": {"this_property": ["Our DFT code, r²SCAN single point with Bader charges (12 atoms, 480 k-points): 26 s on 16 vCPUs (AMD EPYC)."]}}